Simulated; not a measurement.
{"formula": "K3GdF6", "space_group": "P2_1/c", "property": "magnetic ordering temperature, exchange couplings and magnons", "method": {"name": "r²SCAN fit to collinear orders' energies, with a classical Monte Carlo", "program": "The DFT code and UppASD 6.0.2", "known_error": "Our tests had too few crystals with such spins to give its error."}, "notes": ["These values belong to the calculated collinear order, which may well not be the real one, and another order would have others.", "The couplings are from the energies of collinear orders, with the relaxed crystal held. 17 runs were made, in cells of up to 40 atoms. The k-meshes have 12 to 24 points.", "The remaining notes are on the crystal's structure and ground state.", "The gap of a halide in r²SCAN is typically 25 to 35% too narrow, by our tests.", "r²SCAN can choose the wrong magnetic order, or give one to a crystal that really has none."], "caution": "Some of these results are doubtful; see the notes after them.", "values": {"curie_temperature_K": null}, "structure": {"cell": {"a": 6.335, "b": 6.612, "c": 10.871, "beta": 124.03}, "sites": [["K", "2a", 0, 0, 0], ["K", "4e", 0.2208, 0.0566, 0.7422], ["Gd", "2d", 0.5, 0, 0.5], ["F", "4e", 0.1645, 0.1798, 0.4474], ["F", "4e", 0.2467, 0.7296, 0.4203], ["F", "4e", 0.3984, 0.0671, 0.2728]], "relaxed_in": "r²SCAN", "starting_structure": "a calculated one from the Materials Project"}, "ground_state": {"method": "r²SCAN", "program": "dft", "energy_above_hull_meV_per_atom": 33, "magnetic_order": "ferromagnetic", "kind_of_order_is_decided_in_this_method": false}, "notes_on_the_results": {"notes": ["The fit is too poor for any of the figures below to be given as a value. Such a misfit comes from couplings of more than two spins, from orbitals that are filled differently in different orders, or from longer couplings than could be fitted.", "They are fitted to E = −Σ J e·e over pairs of unit vectors, so a positive J favours parallel spins. There are 6 couplings, out to 9.2 Å, which take in those of longer bonds. Of the couplings, 4 are too small to tell from none, and taken as none. The fit misses the energies by 0.00 meV per spin, where those energies span 0.00 meV per spin. The spins are Gd 7.0 μB, by the orders' net moments.", "No coupling reaches 0.01 meV, so its spins are as good as free, and there are no values.", "The remaining notes are on the crystal's structure and ground state.", "The magnetic order is undecided, since the lowest states are too close to rank with confidence."]}, "run_times": {"this_property": ["r²SCAN single point, 16 runs (spin-polarised): from 11 s (40 atoms, 12 k-points) to 26 s (40 atoms, 18 k-points) on 16 vCPUs (AMD EPYC), summing to 4.8 min.", "r²SCAN single point (20 atoms, 24 k-points, spin-polarised): 20 s on 4 vCPUs (AMD EPYC).", "Together these used 79 vCPU-minutes."]}}